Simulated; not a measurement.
{"formula": "Sr3Ag2O5", "space_group": "Immm", "property": "optical response and colour of a metal", "method": {"name": "r²SCAN", "program": "dft", "known_error": "In our tests on 21 metals, its reflectance near 633 nm missed the measured one by 4 percentage points in the median, but by 19 to 28 in copper, TiN and AuAl₂, and in an earlier test by 38 in VN."}, "notes": ["The spectrum is that of independent particles, without local fields or spin–orbit coupling. The free electrons' damping isn't calculated, but taken as 0.1 eV. The transitions between bands are smeared by 0.1 eV, and their lifetimes, which would smooth peaks and dips, are left out.", "A reflectance is a flat surface's at normal incidence, and the colour is that of its mirror reflection in daylight. They and ε are means over polarisations. The film is free-standing and has that mean ε, and the sunlight is AM1.5G. The sphere is far smaller than the wavelength, and a value for a range is a mean over photon energy. The dip is the lowest clear local minimum from 390 to 750 nm, and its place is only rough.", "The lowest plasmon is taken as the first energy at which ε₁ rises through zero with an ε₂ under 2, or under 5 if that zero is sharp. The strongest peak of energy loss can lie far higher."], "caution": "Some of these results are doubtful; see the notes after them.", "values": {"unscreened_plasma_energy_of_free_electrons_eV": 2.92, "least_unscreened_plasma_energy_over_polarisations_eV": 0.43, "polarisation_of_plasmon_and_onset": "along b", "lowest_plasmon_eV": 2.37, "interband_onset_eV": 2.21, "width_of_clear_window_above_plasmon_eV": 0.0, "reflectance_percent": {"450 nm": 13, "550 nm": 16, "633 nm": 27, "650 nm": 29}, "permittivity_at_633_nm": {"ε1": 2.2, "ε2": 1.4}, "dip_in_reflectance": {"wavelength_nm": 460, "reflectance_percent": 12}, "interband_ε2": {"0.5 eV": 0.15, "0.75 eV": 5.7, "1 eV": 6.6, "1.25 eV": 2.4, "1.5 eV": 0.79, "2 eV": 1.2, "3 eV": 1.5, "5 eV": 2.3}, "colour_CIELAB": {"L*": 50, "a*": 12, "b*": 11, "C*": 16}, "sunlight_absorbed_by_an_opaque_piece_percent": 66, "daylight_through_a_10_nm_film_percent": 88, "width_of_hyperbolic_range_eV": 1.74, "absorption_of_a_small_sphere_in_water_um2_per_um3": {"400 to 700 nm": 10, "700 to 1350 nm": 18}, "mean_interband_ε2_from_800_to_2500_nm": 3.6}, "structure": {"cell": {"a": 3.426, "b": 4.174, "c": 21.426}, "sites": [["Ag", "4i", 0, 0, 0.4015], ["Sr", "2a", 0, 0, 0], ["Sr", "4i", 0, 0, 0.188], ["O", "2c", 0.5, 0.5, 0], ["O", "4i", 0, 0, 0.3023], ["O", "4j", 0.5, 0, 0.0968]], "relaxed_in": "r²SCAN", "starting_structure": "a calculated one, made by putting other elements into a structure from the Materials Project or the Crystallography Open Database and relaxing it with the learned potential PET-OMat"}, "ground_state": {"method": "r²SCAN", "program": "dft", "energy_above_hull_meV_per_atom": 5, "magnetic_order": "none"}, "notes_on_the_results": {"notes": ["The free electrons' plasma energy is 2.92 eV (0.4 along a, 5.0 along b and 0.6 along c). The plasmon is given for light polarised along b, where the crystal conducts best. With the transitions between bands, the lowest plasmon lies at 2.37 eV, where that polarisation's ε₁ rises through zero and ε₂, with the free electrons' part, is 1.2. By axis, the lowest plasmons are: none under 8 eV (a zero at 0.19 eV is too damped) along a, 2.37 eV along b and 3.82 eV (a zero at 0.13 eV is too damped) along c.", "Up to 8 eV, the mean ε₂ of the transitions between bands has local peaks of 7.5 at 0.9 eV, 1.3 at 2.0 eV, 9.4 at 3.4 eV and 2.9 at 5.8 eV. For light polarised along b, the ε₂ of the transitions between bands first reaches 1 at 2.21 eV. It is over 1 at the plasmon, so no clear window, in which it would stay under 1, opens there.", "At 633 nm, by axis, ε is 4.3 + 0.06i along a, −1.5 + 1.2i along b and 3.8 + 2.8i along c. Depending on the polarisation, it reflects 12% along a, 51% along b and 16% along c, a contrast of 39 points.", "Between 0.5 and 5 eV, a small sphere of it in water absorbs with its most prominent peak at 1.71 eV, where its cross-section for each volume is 102 μm² per μm³ and ε is −3.6 + 0.61i for the polarisation that absorbs most. The sphere's plasmon needs ε₁ near −3.5 and a small ε₂.", "From 0.3 eV, the lowest energy that is looked at, to 2.04 eV the crystal is hyperbolic: ε₁ is negative for one polarisation and positive for another, and in both larger in size than ε₂. The loss matters least at 1.31 eV, where ε is 4.2 + 0.01i along a, −10 + 1.1i along b and −1.7 + 5.7i along c. Its upper end is set by the negative ε₁, and just beyond it ε is −1.1 + 1.1i along b. The next widest such range is from 3.47 to 3.70 eV.", "r²SCAN puts the filled d bands of Ag too high, so any transitions from them begin too low, in a true metal by some tenths of an eV. Its free electrons move almost only along one direction. Such a metal often opens a gap by a Peierls distortion, which needs a larger cell or less symmetry than the relaxation allows.", "The remaining notes are on the crystal's structure and ground state.", "By the formula's charges, there are holes on its Ag or its anions, which r²SCAN may spread too far. So the real crystal may have moments or a gap, as most other salts with such holes do in our calculations."]}, "run_times": {"this_property": ["r²SCAN single point with independent-particle optics (10 atoms, 392 k-points, 112 bands, k·p interpolation between the k-points): 2.1 min on 4 vCPUs (AMD EPYC)."]}}